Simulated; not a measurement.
{"formula": "YRuSb2", "space_group": "P4/nmm", "property": "orbital make-up of the electronic states", "method": {"name": "r²SCAN, with Löwdin's projections of the states", "program": "our DFT code", "known_error": "In our tests on 61 crystals, our DFT code and VASP agreed within 0.05 eV on a centre and 1 point on a share nine times in ten, but another choice of orbitals often changes a share by 10 to 60% of itself, and typically moves a centre by 0.1 eV, or by 0.3 for an early metal's d and 0.7 for a metal's p."}, "notes": ["Our DFT code projects the states on free atoms' orbitals, made orthogonal by Löwdin's method, and our own script averages over energy, so counts and shares are approximate.", "A shell's centre is the mean energy of the middle 80% of its filled states, over all its element's atoms, and its marks are the means around their 10% and 90% points. Its count includes its share of the bonds, so a formally empty shell has one too.", "Energies are from the Fermi level, and states are counted down to −12 eV, or −17 for Y 4d, Sb 5s and Sb 5p. A shell may have gaps between its marks, so its centre is a mean and needn't be a level. Weight in a distant band can pull a mark far out, and the centre too.", "Densities of states are of both spins, and are converged to about 5%, except beside narrow peaks and in dips. Those at the Fermi level are averaged over about 0.1 eV, so beside a steep edge they take in its tail.", "The rest of the states lies in shells that aren't named, such as most elements' outer s, or in no orbital, as between the atoms. Most metals' empty p shells aren't projected on, so their neighbours' counts and shares take in part of that weight.", "The d shell of Y is wide enough to take in part of the neighbours' states, so its weight in the filled states and at the Fermi level can be too high.", "These states are calculated without spin–orbit coupling, which would split Sb 5p."], "structure": {"origin_choice": 2, "cell": {"a": 4.384, "c": 9.589}, "sites": [["Y", "2c", 0.25, 0.25, 0.244], ["Ru", "2a", 0.75, 0.25, 0], ["Sb", "2b", 0.75, 0.25, 0.5], ["Sb", "2c", 0.25, 0.25, 0.8515]], "relaxed_in": "r²SCAN", "starting_structure": "a calculated one from the Alexandria database"}, "values": {"filled_shells": {"Y 4d": {"electrons_per_atom": 2.1, "centre_eV": -2.81, "lower_mark_eV": null, "upper_mark_eV": -0.5}, "Ru 4d": {"electrons_per_atom": 7.6, "centre_eV": -2.3, "lower_mark_eV": -4.6, "upper_mark_eV": -0.8}, "Sb 5s": {"electrons_per_atom": 1.6, "centre_eV": -9.73, "lower_mark_eV": -11.2, "upper_mark_eV": -4.7}, "Sb 5p": {"electrons_per_atom": 3.4, "centre_eV": -3.4, "lower_mark_eV": -5.9, "upper_mark_eV": -1.1}}, "states_at_the_fermi_level_per_eV_per_atom": 0.32, "mean_states_per_eV_per_atom_in_ranges_from_the_fermi_level": {"−1.5 to 0 eV": 0.73, "−0.3 to 0 eV": 0.43, "0 to 0.3 eV": 0.33, "0 to 1.5 eV": 0.57}, "shares_at_the_fermi_level_percent": {"Sb 5p": 32, "Ru 4d": 29, "Y 4d": 29, "Sb 5s": 3, "the rest": 6}, "states_at_the_fermi_level_per_eV_per_atom_of_its_element": {"Y 4d": 0.36, "Ru 4d": 0.37, "Sb 5s": 0.02, "Sb 5p": 0.21}}, "ground_state": {"method": "r²SCAN", "program": "our DFT code", "energy_above_hull_meV_per_atom": 83, "magnetic_order": "none"}, "notes_on_the_results": {"notes": ["Part of Y 4d lies far down, among the s bands, which pull its lower mark down to −8.2 eV, so that isn't given as a value.", "Within 1.5 eV of the Fermi level the density of states, per eV and atom and averaged over about 0.1 eV, is highest (1.28) at +1.25 eV. It stays above half of that from +1.02 to +1.38 eV. Within 1.5 eV of the Fermi level it is lowest (0.32) at the Fermi level."]}, "run_times": {"this_property": ["Our DFT code, r²SCAN single point with density of states (8 atoms, 256 k-points, 1,575-point k-mesh for the density of states): 15 s on 16 vCPUs (AMD EPYC)."]}}